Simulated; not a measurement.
{"reaction": "ZrMe4 + H2O → ZrMe3(OH) + CH4", "what": "Exchange of Me in tetramethylzirconium with H2O, in the gas", "ligands": {"Me": "methyl", "OH": "hydroxo"}, "about": "Each species is calculated as one uncharged molecule in vacuum, in its lowest form found, whatever its form in a real solid, liquid or vapour. Molecules are chosen to fill series, and some have never been made.", "series": ["Exchange of Me in MMe4 with H2O, in the gas", "Exchange of X in ZrX4 with H2O, in the gas", "Exchange of Me in ZrMe4 with a co-reactant, in the gas"], "method": {"program": "The DFT code, in Gaussian basis sets, with all electrons and scalar relativity (X2C).", "structures": "Shapes, conformers and spins were searched with the learned potential OrbMol-v2. The lowest few of each spin were then relaxed in PBE0-D3(BJ), which also gave the harmonic vibrations. That used x2c-TZVPPall on C and H, and the energies' basis on other atoms.", "energies": "Single points on those structures, each with a search for lower electronic states, in x2c-TZVPPall (quadruple zeta from K on) with added diffuse functions, and with no counterpoise correction. Open shells are unrestricted, and so is a singlet where that lowers it. Each species has the spin that is lowest in ωB97M-V, which is the main method. ωB97M(2) is a double hybrid.", "CCSD(T)": "On restricted Hartree–Fock orbitals, in x2c-TZVPPall, plus MP2's change on going to x2c-QZVPPall with added diffuse functions. Hf to Hg instead have cc-pwCVTZ-PP and cc-pwCVQZ-PP, with core potentials. The valence is correlated, with any shells just under it, and the rest is frozen. It isn't extrapolated to a complete basis.", "thermal_terms": "An ideal gas at 1 bar, of rigid rotors with PBE0-D3(BJ)'s unscaled harmonic vibrations. The entropy of modes under about 100 cm⁻¹ is damped by Grimme's formula. Only one conformer counts, so entropies and free energies of floppy molecules are rough. All the methods share these terms, and the spin–orbit shift.", "charges_and_bond_orders": "Intrinsic charges and spin populations come from the DFT code's own form of intrinsic atomic orbitals, and bond orders are Wiberg–Mayer indices in similar orbitals.", "spin_orbit_coupling": "Its shift is that of self-consistent two-component PBE0, in a triple-zeta basis with spin–orbit core potentials on heavy atoms. A light degenerate radical has its first-order lowering instead, and a free F, Cl or Br atom has its hydride's shift plus that lowering (an atom's from the DFT code's built-in PBE atom)."}, "check_against_measurements": "This reaction counts as unchecked, as the check had too few cases like it. On 30 measured exchange enthalpies (nearly all the mean, per ligand, of replacing all of a centre's halides, methyls or hydrides with HF or water), ωB97M-V is off by a mean of 5 kJ/mol (11%), and passes the marks that were set beforehand.", "check_of_the_search": "Of 139 random reactions that were searched again, with 2.5 times the effort and other random starts, 0 of 263 species and 2 of 32 saddles came out over 4 kJ/mol lower. The largest fall in a barrier was 41 kJ/mol (13%). The reaction enthalpies moved by a mean of 0.1 kJ/mol (0.04%). That leaves out 1 whose repeat hadn't ended.", "products_less_reactants": {"enthalpy_at_298_K_kJ_per_mol": {"ωB97M-V": -189.0, "PBE0-D3(BJ)": -179.6, "r²SCAN-D4": -186.0, "ωB97M(2)": -192.9, "CCSD(T)": -188.6}, "agreement": "The 5 values agree on its sign. They span 13 kJ/mol, or 7% of ωB97M-V's.", "its_parts_kJ_per_mol": {"ωB97M-V electronic energy": -192.6, "spin–orbit shift": 0.1, "PBE0-D3(BJ) zero-point energy": 4.2, "heating to 298 K": -0.7}, "PBE0-D3(BJ)_entropy_at_298_K_J_per_mol_K": 8, "ωB97M-V_Gibbs_energy_at_1_bar_kJ_per_mol": {"298 K": -192, "500 K": -193, "700 K": -195}, "D3(BJ)_dispersion's_part_of_PBE0's_value_kJ_per_mol": 3.1}, "barrier": {"path": "One step, in the reactant's spin, in which one molecule of the co-reactant binds to the centre, and passes a hydrogen to the leaving ligand's donor atom. No other mechanism was searched, and one may be faster. Any complex of the two reactants isn't calculated here. Where a Lewis acid meets a base such as NH3 or H2O, the barrier from their complex can be higher by 100 kJ/mol or more.", "search": "It's the lowest found in 16 tries with the learned potential OrbMol-v2, refined in PBE0-D3(BJ). Only the potential's own saddle, which lies close by, was followed downhill to both sides.", "check_against_measurements": "This kind of step is unchecked, as the check had no such case. A check on 9 measured activation energies (of β-hydride elimination from alkyls of B, Al and Ga, and of the decay of SiH4, Si2H6 and GeH4) missed its marks, as only 5 gave a saddle in PBE0. With ωB97M-V added for such saddles, 9 of the same cases give one, and ωB97M-V is off by a mean of 10 kJ/mol (6.3%), and most on Si2H6, whose saddle lies under its products. Its changes between like molecules are 83% off, and too few are clear for a verdict.", "notes": ["The saddle lies below the separate reactants, which first bind to each other."], "from_the_separate_reactants_to_the_saddle_without_tunnelling": {"enthalpy_at_298_K_kJ_per_mol": {"ωB97M-V": -13.8, "PBE0-D3(BJ)": -16.6, "r²SCAN-D4": -24.5, "ωB97M(2)": -13.6, "CCSD(T)": -12.6}, "agreement": "The 5 values agree on its sign. They span 12 kJ/mol, or 87% of ωB97M-V's.", "its_parts_kJ_per_mol": {"ωB97M-V electronic energy": -9.5, "spin–orbit shift": 0.1, "PBE0-D3(BJ) zero-point energy": 2.6, "heating to 298 K": -7.0}, "PBE0-D3(BJ)_entropy_at_298_K_J_per_mol_K": -144, "ωB97M-V_Gibbs_energy_at_1_bar_kJ_per_mol": {"298 K": 29, "500 K": 57, "700 K": 85}, "D3(BJ)_dispersion's_part_of_PBE0's_value_kJ_per_mol": -8.9}, "saddle_in_PBE0-D3(BJ)": {"imaginary_wavenumber_cm⁻¹": 928, "breaking": [{"bond": "O–H", "length_Å": 1.142, "order": 0.47}, {"bond": "Zr–C", "length_Å": 2.426, "order": 0.47}], "forming": [{"bond": "C–H", "length_Å": 1.497, "order": 0.33}, {"bond": "Zr–O", "length_Å": 2.207, "order": 0.45}], "moving_hydrogen's_intrinsic_charge_e": 0.33, "centre's_intrinsic_charge_e": 1.56, "atoms_Å": "Zr 0.000 0.000 0.000; C -0.755 -1.287 1.633; H -1.845 -1.385 1.579; H -0.328 -2.294 1.549; H -0.503 -0.905 2.629; C 1.026 -1.225 -1.549; H 1.448 -0.633 -2.369; H 0.320 -1.937 -1.992; H 1.843 -1.802 -1.098; C -1.717 0.462 -1.339; H -2.494 1.023 -0.805; H -1.457 1.029 -2.238; H -2.163 -0.486 -1.668; C 0.005 2.359 0.565; H -0.737 2.207 1.361; H 0.653 3.165 0.927; H -0.519 2.748 -0.311; O 2.029 0.737 0.457; H 1.301 1.615 0.473; H 2.710 0.805 -0.215"}}, "rates": {"method": "Transition-state theory for this one path, with no tunnelling or recrossing, for a free precursor molecule in 100 Pa of the co-reactant. It's capped where the step or its reverse would outrun the collisions of hard spheres 5 Å across. Where the two bind by over about 90 kJ/mol, most of the precursor can be held as their complex, and reacts more slowly than this. It's the forward rate alone, in the high-pressure limit, so a small molecule at a reactor's pressure can be far slower, and a surface far faster. The rates aren't checked against measurements, and an error of 10 kJ/mol changes one 8-fold at 300 °C. The methods share their entropies, whose error can be tenfold too, and isn't in the spread.", "200 °C": {"log10_of_the_rate_per_s": {"ωB97M-V": 4.1, "PBE0-D3(BJ)": 4.4, "r²SCAN-D4": 5.3, "ωB97M(2)": 4.1, "CCSD(T)": 3.9}, "spread_across_methods_in_powers_of_ten": 1.3, "in_ωB97M-V": {"set_by": "the saddle", "ΔH_kJ_per_mol": -14, "log10_of_the_prefactor_of_exp(−ΔH/RT)_per_s": 2.5}}, "300 °C": {"log10_of_the_rate_per_s": {"ωB97M-V": 3.9, "PBE0-D3(BJ)": 4.2, "r²SCAN-D4": 4.9, "ωB97M(2)": 3.9, "CCSD(T)": 3.8}, "spread_across_methods_in_powers_of_ten": 1.1, "in_ωB97M-V": {"set_by": "the saddle", "ΔH_kJ_per_mol": -14, "log10_of_the_prefactor_of_exp(−ΔH/RT)_per_s": 2.7}}, "400 °C": {"log10_of_the_rate_per_s": {"ωB97M-V": 3.8, "PBE0-D3(BJ)": 4.1, "r²SCAN-D4": 4.7, "ωB97M(2)": 3.8, "CCSD(T)": 3.7}, "spread_across_methods_in_powers_of_ten": 0.9, "in_ωB97M-V": {"set_by": "the saddle", "ΔH_kJ_per_mol": -13, "log10_of_the_prefactor_of_exp(−ΔH/RT)_per_s": 2.8}}}, "species": [{"species": "ZrMe4", "name": "tetramethylzirconium", "formula": "C4H12Zr", "spin": "singlet", "starts_relaxed": {"by the learned potential": 16, "by DFT, until clearly higher": 1}, "in_PBE0-D3(BJ)": {"bonds_to_the_centre": [{"ligand": "Me", "count": 4, "distances_Å": {"Zr–C": 2.215}, "bond_order": 0.9, "relaxed_force_constant_N_per_m": 182, "ligand's_intrinsic_charge_e": -0.38}], "angles_degrees": {"C–Zr–C": [109, 110]}, "centre's_charge_e": {"intrinsic": 1.52, "Bader": 2.23}, "dipole_moment_D": 0.0, "highest_filled_level_eV": -7.39, "orbital_gap_eV": 6.67, "zero_point_energy_kJ_per_mol": 353.5, "entropy_at_298_K_J_per_mol_K": 427, "strongest_harmonic_infrared_bands_[cm⁻¹,km/mol]": [[437, 32], [543, 327], [1153, 90], [1418, 30], [3094, 78]], "atoms_Å": "Zr 0.000 0.000 0.000; C -0.042 -1.088 1.929; H -1.031 -1.522 2.122; H 0.687 -1.906 1.937; H 0.197 -0.423 2.767; C 1.461 -0.966 -1.355; H 2.272 -0.277 -1.620; H 0.986 -1.292 -2.288; H 1.915 -1.848 -0.888; C -2.013 -0.048 -0.923; H -2.736 -0.559 -0.276; H -2.389 0.966 -1.104; H -1.999 -0.573 -1.885; C 0.600 2.103 0.349; H -0.186 2.799 0.034; H 0.802 2.290 1.411; H 1.509 2.354 -0.210"}}, {"species": "H2O", "name": "water", "formula": "H2O", "smiles": "O", "spin": "singlet"}, {"species": "ZrMe3(OH)", "name": "hydroxotrimethylzirconium", "formula": "C3H10OZr", "spin": "singlet", "starts_relaxed": {"by the learned potential": 24, "by DFT, until clearly higher": 1}, "in_PBE0-D3(BJ)": {"bonds_to_the_centre": [{"ligand": "Me", "count": 3, "distances_Å": {"Zr–C": 2.224}, "bond_order": 0.86, "relaxed_force_constant_N_per_m": 180, "ligand's_intrinsic_charge_e": -0.4}, {"ligand": "OH", "count": 1, "distances_Å": {"Zr–O": 1.906}, "bond_order": 1.1, "relaxed_force_constant_N_per_m": 404, "ligand's_intrinsic_charge_e": -0.36}], "angles_degrees": {"C–Zr–C": [108, 109], "C–Zr–O": [110, 111]}, "centre's_charge_e": {"intrinsic": 1.56, "Bader": 2.36}, "dipole_moment_D": 1.23, "highest_filled_level_eV": -7.25, "orbital_gap_eV": 6.67, "zero_point_energy_kJ_per_mol": 296.9, "entropy_at_298_K_J_per_mol_K": 438, "strongest_harmonic_infrared_bands_[cm⁻¹,km/mol]": [[165, 241], [529, 238], [722, 201], [1160, 65], [4022, 257]], "atoms_Å": "Zr 0.000 0.000 0.000; C -0.293 -1.696 -1.409; H -0.186 -1.426 -2.463; H 0.422 -2.501 -1.199; H -1.300 -2.113 -1.274; C -1.994 0.852 0.498; H -2.647 0.875 -0.382; H -1.948 1.869 0.901; H -2.484 0.221 1.251; C 0.916 -0.775 1.873; H 0.550 -0.211 2.740; H 2.009 -0.731 1.888; H 0.624 -1.824 2.021; O 1.111 1.337 -0.781; H 1.662 2.005 -1.174"}}, {"species": "CH4", "name": "methane", "formula": "CH4", "smiles": "C", "spin": "singlet"}], "run_times": ["search over shapes, conformers and spins, with the learned potential OrbMol-v2, 4 runs (3 to 17 atoms): 13 to 73 s each on 4 vCPUs (AMD EPYC).", "PBE0-D3(BJ) relaxations and vibrations, in the DFT code, 2 runs (15 to 17 atoms): 174 to 177 s each on 8 vCPUs (AMD EPYC).", "single points in four functionals, with PBE0's charges and bond orders, in the DFT code, 3 runs (15 to 20 atoms): 79 to 159 s each on 8 vCPUs (AMD EPYC).", "PBE0-D3(BJ) relaxations and vibrations, in the DFT code, 2 runs (3 to 5 atoms): 7 s each on 4 vCPUs (AMD EPYC).", "single points in four functionals, with PBE0's charges and bond orders, in the DFT code, 2 runs (3 to 5 atoms): 13 to 14 s each on 4 vCPUs (AMD EPYC).", "PBE0 single points without and with spin–orbit coupling, in the DFT code, 4 runs (3 to 17 atoms): 3 to 15 s each on 4 vCPUs (AMD EPYC).", "CCSD(T) in a triple-zeta basis, and MP2 in a quadruple-zeta one, in the DFT code, 3 runs (15 to 20 atoms): 102 to 488 s each on 16 vCPUs (AMD EPYC).", "CCSD(T) in a triple-zeta basis, and MP2 in a quadruple-zeta one, in the DFT code, 2 runs (3 to 5 atoms): 3 to 5 s each on 4 vCPUs (AMD EPYC).", "search for the saddle point, with the learned potential OrbMol-v2 (20 atoms): 520 s on 4 vCPUs (AMD EPYC).", "PBE0-D3(BJ) saddle search and vibrations, in the DFT code (20 atoms): 140 s on 8 vCPUs (AMD EPYC).", "PBE0 single points without and with spin–orbit coupling, in the DFT code (20 atoms): 15 s on 8 vCPUs (AMD EPYC)."]}